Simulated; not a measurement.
{"formula": "Sc4FeCu3", "space_group": "P4/mmm", "property": "magnetic ground state among collinear orders", "method": {"name": "r²SCAN", "program": "dft", "known_error": "On metals of V to Ni other than oxides and halides in our tests, it told rightly whether a magnet has a net moment or is an antiferromagnet in 82 of 96, made strong magnets' net moments 14% too large on average, and gave moments to 13 of 22 that have no magnetic order. Its competing phases and elements may have used any of our builds. Put on one zero, their energies agreed within 0.13 meV per atom in nine of ten, but about one magnetic run in fifty ended in another state."}, "notes": ["The moments are spins alone, and a site's is that within a sphere whose radius is about 0.4 of its atom's shortest bond.", "A label such as Sc1 counts that element's sites, in the structure's order.", "r²SCAN puts the magnetic metals Cr, Fe and Co too low in energy beside many of their compounds, so one that has been made can seem unstable, most of all where that element is among its competing phases.", "Plain r²SCAN's moments in the antiferromagnetic metals that we tested were about right where the measured ones are large, but 1 to 2 μB too high where those are about 2 μB or less. Plain r²SCAN also gives moments, small or large, to many metals that have no magnetic order."], "caution": "Some of these results are doubtful; see the notes after them.", "structure": {"cell": {"a": 3.218, "c": 13.007}, "sites": [["Sc", "2g", 0, 0, 0.121], ["Sc", "2g", 0, 0, 0.3752], ["Fe", "1c", 0.5, 0.5, 0], ["Cu", "1d", 0.5, 0.5, 0.5], ["Cu", "2h", 0.5, 0.5, 0.2498]], "relaxed_in": "r²SCAN", "starting_structure": "a calculated one from the Alexandria database"}, "values": {"magnetic_order": "antiferromagnetic", "kind_of_order_is_decided_in_this_method": true, "net_moment_μB_per_formula_unit": 0.0, "site_moments_μB": {"Sc1": [0.32, -0.32], "Fe": [2.34, -2.34]}, "list_of_orders": [{"order": "the ground state's order (spins opposed in none of the Fe–Fe pairs at 3.22 Å and all at 13.01 Å)", "energy_meV_per_magnetic_atom": -5.5}, {"order": "spins opposed in none of the Fe–Fe pairs at 3.22 Å and half at 13.01 Å", "energy_meV_per_magnetic_atom": -0.4}, {"order": "parallel spins", "energy_meV_per_magnetic_atom": 0}, {"order": "spins opposed in half of the Fe–Fe pairs at 3.22 Å and none at 13.01 Å", "energy_meV_per_magnetic_atom": 51}, {"order": "spins opposed in all of the Fe–Fe pairs at 3.22 Å and none at 13.01 Å (1.3 μB on Fe)", "energy_meV_per_magnetic_atom": 136}]}, "ground_state": {"method": "r²SCAN", "program": "dft", "energy_above_hull_meV_per_atom": 60}, "notes_on_the_results": {"notes": ["By their coarse meshes of k-points, the list's energies can be several meV off.", "Spins are parallel out to 12.87 Å, and opposed in all of the Fe–Fe pairs at 13.01 Å and in none at 13.27 Å. The spins form alternating (001) layers, 13.0 Å apart.", "This is the lowest state found from 15 collinear starts. The list's distances and energies, per Fe, are from rougher runs with fewer k-points, on the structure relaxed from parallel spins. With the full k-points, and relaxed only where that promised a gain, this state lies 9.9 meV per Fe below parallel spins. Relaxing this order promised next to no gain, so its structure is the one to which the parallel start relaxed. The list leaves out further states, from +51 up."]}}